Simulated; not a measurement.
{"formula": "TiNiRhSn", "space_group": "I-4m2", "property": "magnetic ordering temperature, exchange couplings and magnons", "method": {"name": "r²SCAN linear response, with a classical Monte Carlo", "program": "The DFT code and UppASD 6.0.2"}, "notes": ["The spins are turned slightly, with all the electrons free to relax, and the energy is mapped on E = −Σ J e·e over pairs of unit vectors, so a positive J favours parallel spins.", "The Curie–Weiss temperature is much rougher than an ordering temperature, and can have the wrong sign where couplings compete.", "A coupling's neighbours are the number of such pairs that an atom of its first site has, on average.", "The values leave out spin–orbit coupling.", "The remaining notes are on the crystal's structure and ground state.", "r²SCAN can give a metal moments that are too large, or that the real one lacks, and can choose the wrong order."], "caution": "Some of these results are doubtful; see the notes after them.", "structure": {"cell": {"a": 4.121, "c": 7.038}, "sites": [["Ti", "2a", 0, 0, 0], ["Ni", "2c", 0, 0.5, 0.25], ["Rh", "2d", 0, 0.5, 0.75], ["Sn", "2b", 0, 0, 0.5]], "relaxed_in": "r²SCAN", "starting_structure": "a calculated one from the Alexandria database"}, "values": {"curie_temperature_K": 247, "mean_field_temperature_K": 281, "curie_weiss_temperature_K": 281, "model_keeps_the_order": true, "magnon_bandwidth_meV": 184, "spin_wave_stiffness_meV_Å2": 738, "exchange_stiffness_pJ_per_m": 5.1, "mean_spins_with_what_they_induce_μB": {"Ni": 1.03}, "chief_couplings": [{"pair": "Ni–Ni", "distance_Å": 4.12, "neighbours": 4, "J_meV": 2.22}, {"pair": "Ni–Ni", "distance_Å": 4.57, "neighbours": 8, "J_meV": 3.9}, {"pair": "Ni–Ni", "distance_Å": 5.83, "neighbours": 4, "J_meV": 5.13}, {"pair": "Ni–Ni", "distance_Å": 7.04, "neighbours": 2, "J_meV": 0.32}, {"pair": "Ni–Ni", "distance_Å": 7.4, "neighbours": 16, "J_meV": 0.69}, {"pair": "Ni–Ni", "distance_Å": 8.16, "neighbours": 8, "J_meV": -0.14}]}, "ground_state": {"method": "r²SCAN", "program": "dft", "energy_above_hull_meV_per_atom": 68, "magnetic_order": "ferromagnetic"}, "notes_on_the_results": {"notes": ["In this calculation it is a metal. The moments on Ti (0.21 μB) and Rh (0.21 μB) count as induced, and not as spins. Induced moments are by Hirshfeld's partitioning.", "All of one atom's couplings add up to: Ni +72.7 meV. The model fades them out between 12 and 24 Å, and each sum is of the faded ones, though the chief couplings are given whole.", "In the model this order is stable against every small turn, so no spiral, canting or other order lies lower.", "Moments this small change their size as they turn, which the model leaves out, so the temperatures may be wrong by a factor of two or more.", "The magnons are from linear spin-wave theory without anisotropy. Their stiffness is the geometric mean of three principal values that run from 510 to 890 meV Å². The higher magnons would be broadened by the electrons' spin flips. The model holds these small moments at a fixed size, so its magnons may be far off.", "The response is on a k-mesh of 1,728 points, with a smearing of 0.1 eV.", "A metal's distant couplings converge slowly. In our test on 142 metals of up to 16 atoms, by the force theorem, a k-mesh 1.5 times as fine, with the couplings faded out by 36 Å, changed the mean-field temperature by a median 1%. It changed those stiffnesses and magnon speeds that we would give as values by a median 3%, and one in ten by over 14%, and it reversed the order's stability against small turns in 9 of the metals."]}, "run_times": {"this_property": ["r²SCAN single point (4 atoms, 245 k-points, spin-polarised, light settings): 7 s on 4 vCPUs (Intel Xeon).", "r²SCAN single point with exchange couplings (4 atoms, 12×12×12 k-mesh, spin-polarised): 5.2 min on 4 vCPUs (Intel Xeon).", "UppASD, classical Heisenberg Monte Carlo temperature scan with the model's ground state and spin waves (1 spin and 489 couplings per cell, supercells of some thousands of spins): 6.4 min on 2 vCPUs (AMD EPYC).", "Together these used 34 vCPU-minutes."]}}